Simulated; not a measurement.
{"formula": "CaPt2Ge", "space_group": "Cmcm", "property": "Bader charges", "method": {"name": "r²SCAN, with Bader's analysis of the density", "program": "our DFT code", "known_error": "In our tests on over 100 crystals, our DFT code's and VASP's mean charges of an element differed by 0.01 e in the median, and by about 0.3 e at most, in perchlorates, where our DFT code's match a calculation with all the electrons."}, "notes": ["A Bader charge is not an oxidation state: in a salt it's usually smaller, and in an alloy it also counts how the atoms share the space.", "Our own script averages the atoms' charges, and gives any maximum of the density on a bond between two like atoms of a non-metal or metalloid to those atoms.", "Electrons between the atoms, as in an electride, count as an atom's unless the density has a maximum there.", "The values leave out spin–orbit coupling."], "structure": {"cell": {"a": 3.955, "b": 10.314, "c": 7.128}, "sites": [["Ca", "4c", 0, 0.0519, 0.25], ["Pt", "8f", 0, 0.3584, 0.0526], ["Ge", "4c", 0, 0.7675, 0.25]], "relaxed_in": "r²SCAN", "starting_structure": "a calculated one from the Alexandria database"}, "values": {"mean_charges_e": {"Ca": 1.4, "Pt": -0.89, "Ge": 0.38}, "mean_basin_volumes_Å3": {"Ca": 12.3, "Pt": 23.1, "Ge": 14.2}}, "ground_state": {"method": "r²SCAN", "program": "our DFT code", "energy_above_hull_meV_per_atom": 90, "magnetic_order": "none"}, "run_times": {"this_property": ["Our DFT code, r²SCAN single point with Bader charges (8 atoms, 600 k-points): 31 s on 4 vCPUs (AMD EPYC)."]}}